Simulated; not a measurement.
{"formula": "Y11Sn10", "space_group": "I4/mmm", "property": "pair of antisites", "of": {"defect": "Sn and Y on each other's sites", "charge": 0}, "method": {"name": "r²SCAN supercell, relaxed in a fixed cell", "program": "dft", "known_error": "It wasn't checked against measurement; in our tests larger cells changed it by up to 0.52 eV, and may change it by more where the two atoms aren't neighbours or leave their sites."}, "notes": ["Two nearby atoms of unlike elements, from among Sn and Y, were exchanged in a supercell of 84 atoms that repeats every 11.6 Å, and all atoms were relaxed in the fixed cell.", "An element's sites are numbered in the order in which the structure lists them.", "The values leave out spin–orbit coupling."], "values": {"energy_to_exchange_two_nearby_atoms_eV": 1.0}, "structure": {"cell": {"a": 11.625, "c": 17.149}, "sites": [["Y", "4e", 0, 0, 0.3366], ["Y", "8h", 0.175, 0.175, 0], ["Y", "16n", 0, 0.2517, 0.1891], ["Y", "16n", 0, 0.3296, 0.3986], ["Sn", "4d", 0, 0.5, 0.25], ["Sn", "4e", 0, 0, 0.1148], ["Sn", "8h", 0.3721, 0.3721, 0], ["Sn", "8i", 0.3554, 0, 0], ["Sn", "16m", 0.2062, 0.2062, 0.3231]], "relaxed_in": "r²SCAN", "starting_structure": "a calculated one from the Materials Project"}, "ground_state": {"method": "r²SCAN", "program": "dft", "energy_above_hull_meV_per_atom": 5, "magnetic_order": "none"}, "notes_on_the_results": {"notes": ["The cheapest pair that stays exchanged is Sn3–Y2 (3.24 Å), whose exchange takes 1.00 eV.", "The mean distance to the atoms that were nearest to each site goes from 3.21 to 3.34 Å with Y on Sn3's site (5 Sn and 4 Y, which end at 3.08 to 3.50 Å) and from 3.03 to 3.08 Å with Sn on Y2's site (1 Y and 2 Sn, which end at 2.99 to 3.27 Å). The distances that shorten by 0.4 Å or more, to under 3.6 Å, are 2 Sn–Y from 4.33 to 3.36 Å, 2 Sn–Sn from 3.49 to 2.91 Å and 2 Sn–Y from 4.07 to 3.52 Å. In all, 1 Sn and 1 Y move by 1.0 to 1.1 Å.", "A learned potential (PET-OMat) gave DFT its first guesses, and found no other low minimum by pushing the atoms around this pair, leaving aside any in which it goes back. Also relaxed: Sn3–Y4 (3.28 Å), 1.15 eV higher; Sn5–Y2 (3.61 Å), 3.05 eV higher; Sn5–Y2 (5.57 Å), 3.41 eV higher; Sn5–Y2 (6.39 Å), 3.61 eV higher. Part of that comparison is only on the relaxation's coarser k-points. Sn5–Y3 (3.46 Å) and Sn1–Y3 (3.07 Å) don't count, since on relaxing one of the two atoms goes back to its own site. Further pairs were relaxed only with that potential, which puts Sn3–Y1 (3.50 Å), Sn3–Y3 (5.58 Å), Sn3–Y3 (5.72 Å) and 17 more higher, though it can misrank them."]}, "run_times": {"this_property": ["The learned potential PET-OMat, relaxations of a supercell with an antisite pair, 2 runs (84 atoms): 30 s (3 defect positions) and 82 s (24 defect positions) on 16 vCPUs (AMD EPYC).", "r²SCAN relaxation in a fixed cell, 9 runs (84 atoms, 8 k-points): from 57 s (5 steps) to 9.1 min (13 steps) on 16 vCPUs (Intel Xeon), summing to 34 min.", "r²SCAN single point, 3 runs: from 35 s (42 atoms, 128 k-points) to 5.2 min (84 atoms, 64 k-points) on 16 vCPUs (Intel Xeon), summing to 9.7 min.", "r²SCAN single point (42 atoms, 16 k-points): 27 s on 4 vCPUs (Intel Xeon).", "Together these used 12 vCPU-hours.", "Its runs, timed or not, include those on the perfect crystal."]}}